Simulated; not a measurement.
{"formula": "CsUTaO6", "space_group": "Imma", "property": "spin–orbit splittings at the band edges", "method": {"name": "r²SCAN with spin–orbit coupling", "program": "dft", "known_error": "In our tests on 11 semiconductors with no atom heavier than tellurium, r²SCAN's split-off energies were typically 5% under the measured ones (in Carrier and Wei, arXiv:cond-mat/0403409), while its gaps are usually too narrow, and its spin splittings have had only one test against measurement (Sakano et al., arXiv:1205.3005)."}, "notes": ["The bands, and so the gap, were made self-consistent with spin–orbit coupling, with no atom moved.", "The crystal has an inversion, which with time reversal keeps every level twofold, so no band's spins are split.", "Coordinates of k are in the reciprocal axes of the conventional cell.", "The remaining notes are on the crystal's structure and ground state.", "Where empty 5f levels set the gap, that in r²SCAN can be far narrower than a hybrid functional's, and we haven't tested it against measurement.", "With spin–orbit coupling a gap in r²SCAN is usually too narrow, so it needn't be nearer the real one than the gap without."], "structure": {"cell": {"a": 7.454, "b": 7.857, "c": 10.76}, "sites": [["Cs", "4e", 0, 0.25, 0.6132], ["U", "4a", 0, 0, 0], ["Ta", "4c", 0.25, 0.25, 0.25], ["O", "4e", 0, 0.25, 0.3044], ["O", "4e", 0, 0.25, 0.9264], ["O", "16j", 0.1949, 0.0695, 0.1254]], "relaxed_in": "r²SCAN", "starting_structure": "a calculated one from the Alexandria database"}, "values": {"r²SCAN_gap_without_the_coupling_eV": 2.03, "r²SCAN_gap_with_the_coupling_eV": 1.71, "valence_top_at": "near k = (0.73, 0, 0.02)", "conduction_bottom_at": "zone-boundary point k = (0, 0, 1)", "valence_spin_splitting_meV": 0, "valence_spin_splitting_coefficient_α_eV_Å": 0, "conduction_spin_splitting_meV": 0, "conduction_spin_splitting_coefficient_α_eV_Å": 0}, "ground_state": {"method": "r²SCAN", "program": "dft", "energy_above_hull_meV_per_atom": 0, "magnetic_order": "none"}, "notes_on_the_results": {"notes": ["Without the coupling, the conduction edge at the zone-boundary point k = (0, 0, 1) has three levels within 332 meV. With it, the second pair of levels there lies 205 meV higher than the first, and the third 584 meV higher. The closest fit to one threefold level has a split-off energy of 415 meV, with the reverse of the coupling's sign in p orbitals. That doesn't count as a value, since they may be unrelated f levels of U.", "Without the coupling, the valence edge isn't a threefold level that lies clear of the other bands, so it gets no split-off energy."]}, "run_times": {"this_property": ["r²SCAN+SOC single point with band energies (18 atoms, 3×3×3 k-mesh, with a search for the band edges over many further k-points): 20 s on 16 vCPUs (Intel Xeon)."]}}